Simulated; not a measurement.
{"formula": "Ti2Ni3Ir3", "space_group": "Pmmm", "property": "orbital make-up of the electronic states", "method": {"name": "r²SCAN, with Löwdin's projections of the states", "program": "our DFT code", "known_error": "In our tests on 61 crystals, our DFT code and VASP agreed within 0.05 eV on a centre and 1 point on a share nine times in ten, but another choice of orbitals often changes a share by 10 to 60% of itself, and typically moves a centre by 0.1 eV, or by 0.3 for an early metal's d and 0.7 for a metal's p."}, "notes": ["Our DFT code projects the states on free atoms' orbitals, made orthogonal by Löwdin's method, and our own script averages over energy, so counts and shares are approximate.", "A shell's centre is the mean energy of the middle 80% of its filled states, over all its element's atoms, and its marks are the means around their 10% and 90% points. Its count includes its share of the bonds, so a formally empty shell has one too.", "Energies are from the Fermi level, and states are counted down to −12 eV, or −17 for Ti 3d. A shell may have gaps between its marks, so its centre is a mean and needn't be a level. Weight in a distant band can pull a mark far out, and the centre too.", "Densities of states are of both spins, and are converged to about 5%, except beside narrow peaks and in dips. Those at the Fermi level are averaged over about 0.1 eV, so beside a steep edge they take in its tail.", "The rest of the states lies in shells that aren't named, such as most elements' outer s, or in no orbital, as between the atoms. Most metals' empty p shells aren't projected on, so their neighbours' counts and shares take in part of that weight.", "These states are calculated without spin–orbit coupling, which would split Ir 5d."], "caution": "The crystal's structure or ground state is in some doubt; see the notes after the results.", "values": {"filled_shells": {"Ti 3d": {"electrons_per_atom": 2.9, "centre_eV": -2.84, "lower_mark_eV": -5.4, "upper_mark_eV": -0.7}, "Ni 3d": {"electrons_per_atom": 8.8, "centre_eV": -2.14, "lower_mark_eV": -4.1, "upper_mark_eV": -0.9}, "Ir 5d": {"electrons_per_atom": 8.0, "centre_eV": -3.38, "lower_mark_eV": -5.5, "upper_mark_eV": -0.9}}, "states_at_the_fermi_level_per_eV_per_atom": 0.53, "mean_states_per_eV_per_atom_in_ranges_from_the_fermi_level": {"−1.5 to 0 eV": 1.23, "−0.3 to 0 eV": 0.62, "0 to 0.3 eV": 0.59, "0 to 1.5 eV": 0.59}, "shares_at_the_fermi_level_percent": {"Ni 3d": 43, "Ir 5d": 39, "Ti 3d": 9, "the rest": 9}, "states_at_the_fermi_level_per_eV_per_atom_of_its_element": {"Ti 3d": 0.2, "Ni 3d": 0.61, "Ir 5d": 0.56}}, "structure": {"cell": {"a": 3.636, "b": 3.762, "c": 7.576}, "sites": [["Ti", "2q", 0, 0, 0.2477], ["Ni", "1b", 0.5, 0, 0], ["Ni", "1e", 0, 0.5, 0], ["Ni", "1g", 0, 0.5, 0.5], ["Ir", "1d", 0.5, 0, 0.5], ["Ir", "2t", 0.5, 0.5, 0.2409]], "relaxed_in": "r²SCAN", "starting_structure": "a calculated one from the Alexandria database"}, "ground_state": {"method": "r²SCAN", "program": "our DFT code", "energy_above_hull_meV_per_atom": 12, "magnetic_order": "ferromagnetic"}, "notes_on_the_results": {"notes": ["Within 1.5 eV of the Fermi level the density of states, per eV and atom and averaged over about 0.1 eV, is highest (2.03) at −1.35 eV. Within 1.5 eV of the Fermi level it is lowest (0.32) at +0.75 eV.", "The remaining notes are on the crystal's structure and ground state.", "DFT often gives a metal weak moments that the real one lacks, so this one's may not be real."]}, "run_times": {"this_property": ["Our DFT code, r²SCAN single point with density of states (8 atoms, 500 k-points, 2,916-point k-mesh for the density of states, spin-polarised): 64 s on 16 vCPUs (AMD EPYC)."]}}